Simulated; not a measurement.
{"formula": "SiAsSe3", "space_group": "R-3", "property": "Seebeck coefficient against doping and temperature", "of": {"carriers": "holes"}, "method": {"name": "Boltzmann equation at a constant relaxation time, on HSE06's bands with spin–orbit coupling, as our own script fitted them to its levels and r²SCAN's", "program": "The DFT code and BoltzTraP2 26.3.1", "known_error": "In our only tests with gaps over 1 eV in r²SCAN, on three oxides and TiCoSb, whose gaps reach 2.2 eV, it fell short of all 14 measured coefficients, typically by a third."}, "notes": ["BoltzTraP2 interpolated the bands from 474 k-points that symmetry leaves distinct, and misses further points near the edges by about 1 meV.", "Each mass is that of one parabolic band with as many holes and the same conductivity or Seebeck coefficient.", "The values without an axis are for grains of all orientations side by side.", "While one sign of carrier conducts, the coefficient depends on how the relaxation time changes with energy, and not on its length. The second set of values has scattering in proportion to the density of states, which in doped crystals missed measurements by more, nearly always falling short, and sometimes had the wrong sign.", "The highest power factor is sought among the dopings of 10¹⁷ to 10²¹ per cm³ that give the coefficient the carriers' own sign, and leave the Fermi level within 0.5 eV of the gap.", "Doping only moves the Fermi level in the static crystal's bands, which is crude at 10²¹ per cm³. Phonon drag and polarons are left out, and whether the crystal can be so doped or so heated isn't calculated.", "The remaining notes are on the crystal's structure and ground state.", "The gap in r²SCAN+rVV10 is typically 20 to 30% too narrow, by our tests."], "caution": "Some of these results are doubtful; see the notes after them.", "values": {"net_doping_per_cm3": [1e+18, 1e+19, 1e+20, 1e+21], "seebeck_coefficient_microvolt_per_K": {"300 K": [504, 306, 119, 25], "600 K": [576, 378, 185, 49], "900 K": [621, 423, 228, 72]}, "seebeck_coefficient_with_scattering_by_density_of_states_microvolt_per_K": {"300 K": [488, 290, 101, 9], "600 K": [551, 352, 158, 20], "900 K": [588, 390, 194, 33]}, "seebeck_coefficient_by_axis_microvolt_per_K": {"a": {"300 K": [532, 333, 137, 28], "600 K": [600, 401, 204, 55], "900 K": [642, 444, 247, 80]}, "c": {"300 K": [493, 295, 108, 21], "600 K": [563, 365, 172, 43], "900 K": [607, 409, 215, 64]}}, "conductivity_over_relaxation_time_1e18_per_ohm_m_s": {"300 K": [0.042, 0.42, 4.2, 36], "600 K": [0.042, 0.42, 4.2, 36], "900 K": [0.041, 0.41, 4.0, 35]}, "conductivity_over_relaxation_time_by_axis_1e18_per_ohm_m_s": {"a": {"300 K": [0.018, 0.19, 2.2, 27], "600 K": [0.022, 0.23, 2.4, 27], "900 K": [0.024, 0.24, 2.5, 26]}, "c": {"300 K": [0.09, 0.89, 8.3, 55], "600 K": [0.081, 0.8, 7.6, 54], "900 K": [0.074, 0.73, 7.1, 52]}}, "undoped_seebeck_coefficient_microvolt_per_K": {"900 K": 38}, "undoped_seebeck_coefficient_with_scattering_by_density_of_states_microvolt_per_K": {"900 K": 610}, "undoped_seebeck_coefficient_by_axis_microvolt_per_K": {"a": {"900 K": -293}, "c": {"900 K": 436}}, "undoped_conductivity_over_relaxation_time_1e18_per_ohm_m_s": {"900 K": 0.00026}, "undoped_conductivity_over_relaxation_time_by_axis_1e18_per_ohm_m_s": {"a": {"900 K": 0.00021}, "c": {"900 K": 0.00035}}, "undoped_carriers_of_each_sign_per_cm3": {"900 K": 3400000000000000.0}, "fermi_level_below_the_valence_band_top_eV": {"300 K": [-0.1, -0.04, 0.05, 0.37], "600 K": [-0.24, -0.11, 0.03, 0.36], "900 K": [-0.39, -0.21, -0.01, 0.35]}, "conductivity_mass_in_electron_masses": {"300 K": [0.67, 0.67, 0.67, 0.78], "600 K": [0.67, 0.67, 0.68, 0.79], "900 K": [0.69, 0.69, 0.7, 0.81]}, "seebeck_mass_in_electron_masses": {"300 K": [1.1, 1.1, 0.96, 0.82], "600 K": [0.95, 0.94, 0.9, 0.83], "900 K": [0.9, 0.89, 0.88, 0.82]}, "highest_power_factor_over_relaxation_time_1e10_W_per_m_K2_s": {"300 K": 6.3, "600 K": 15, "900 K": 24}, "doping_at_that_power_factor_per_cm3": {"300 K": 6e+19, "600 K": 2e+20, "900 K": 3e+20}, "seebeck_coefficient_at_that_power_factor_microvolt_per_K": {"300 K": 159, "600 K": 152, "900 K": 153}, "gap_of_these_bands_eV": 1.74}, "structure": {"cell": {"a": 6.425, "c": 21.658}, "sites": [["As", "6c", 0, 0, 0.1943], ["Si", "6c", 0, 0, 0.447], ["Se", "18f", -0.0115, 0.3287, 0.5893]], "relaxed_in": "r²SCAN+rVV10", "starting_structure": "a guess, made by putting other elements into a known structure and scaling its cell"}, "ground_state": {"method": "r²SCAN+rVV10", "program": "dft", "energy_above_hull_meV_per_atom": 66, "magnetic_order": "none"}, "notes_on_the_results": {"notes": ["The bands are r²SCAN's, corrected by a fit to HSE06's own levels at 34 k-points. Near the edges the fit misses a point that is left out of it by about 3 meV, on average.", "The bands have a gap of 1.74 eV, against a gap of 1.37 eV in r²SCAN with spin–orbit coupling.", "Within 0.3 eV of their top, the valence bands have maxima at the zone-boundary point k = (0, 0, 1.5) (one valley). Here k is in the reciprocal axes of the conventional cell. Valleys with a barrier of under 15 meV between them count as one.", "The undoped values hang on the gap, and the coefficient above all on the assumption that electrons and holes have the same relaxation time. At 900 K they hold only for a perfect crystal, since a real one's defects can outnumber so few carriers. At 900 K the coefficient can be tens of μV/K off, since the sums count no state over 18 kT from the Fermi level. At 300 and 600 K the gap is too wide for the sums to give them.", "The remaining notes are on the crystal's structure and ground state.", "The crystal's relaxation moved far from the starting structure."]}, "run_times": {"this_property": ["r²SCAN single point, 2 runs (10 atoms): 8 s (50 k-points) and 15 s (196 k-points) on 4 vCPUs (AMD EPYC).", "r²SCAN single point with band energies, 3 runs (10 atoms, 50 k-points): from 12 s (bands at 49 k-points) to 16 s (bands at 64 k-points) on 4 vCPUs (AMD EPYC), summing to 42 s.", "r²SCAN+SOC single point with band energies, 9 runs (10 atoms, 50 k-points): from 7 s (bands at 4 k-points) to 35 s (bands at 105 k-points) on 16 vCPUs (AMD EPYC), summing to 3.5 min.", "Gaussian-process model of a hybrid's correction to the bands, 3 runs: 2 to 3 s each on 4 vCPUs (AMD EPYC), summing to 7 s.", "HSE06+SOC single point with band energies, 2 runs (10 atoms, 16 k-points, light settings): 2.0 min (bands at 12 k-points) and 2.8 min (bands at 18 k-points) on 16 vCPUs (AMD EPYC).", "BoltzTraP2, band interpolation and Boltzmann transport (10 atoms, 8 bands, 474 irreducible k-points): 7 s on 4 vCPUs (AMD EPYC).", "BoltzTraP2, band interpolation and search for valleys (10 atoms, 8 bands, 474 irreducible k-points): 5 s on 4 vCPUs (AMD EPYC).", "Together these used 2.3 vCPU-hours."]}}